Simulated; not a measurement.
{"formula": "Tl2PuSe3", "space_group": "P2_1/m", "property": "electric field gradients and quadrupole couplings", "method": {"name": "r²SCAN+rVV10", "program": "dft", "known_error": "In our tests on 74 crystals, none a known magnet or with a U, 83 quadrupole couplings lay typically 10% from the measured ones, but small ones can be far off, and in four salts with nearly degenerate d orbitals Fe's Mössbauer splittings were mostly 1.6 to 3 times too large."}, "notes": ["The gradients are for atoms at rest. Vzz is the tensor's principal value of largest size. A site's number counts its element's sites in the structure's order.", "Spin–orbit coupling is left out, which can move the gradients at and beside Tl and Pu. In our tests it moved some heavy elements' by next to nothing, and Bi's in Bi₂Se₃ by over half.", "We haven't compared a gradient at Tl1 and Tl2 with measurement, so the known error doesn't cover it.", "The gradients are those of the magnetic state, whose order, uneven filling of the orbitals or slight distortion can give a site a gradient or an asymmetry that the structure's symmetry forbids. Where it makes a site's atoms differ, the largest is given.", "The remaining notes are on the crystal's structure and ground state.", "A partly filled 5f shell has several states in r²SCAN, and a calculation can end in one that is up to 0.1 eV per atom above the lowest, with another gap and another ranking of the magnetic orders.", "r²SCAN puts the filled 5f levels of plutonium too high and the empty ones too low, so the real gap may be much wider than r²SCAN's.", "r²SCAN+rVV10 can choose the wrong magnetic order, or give one to a crystal that really has none."], "caution": "Some of these results are doubtful; see the notes after them.", "values": {"sites": {"Tl1": {"Vzz_1e21_V_per_m2": -7.12, "asymmetry": 0.87}, "Tl2": {"Vzz_1e21_V_per_m2": -4.42, "asymmetry": 0.29}, "Pu": {"Vzz_1e21_V_per_m2": null}, "Se1": {"Vzz_1e21_V_per_m2": -6.48, "asymmetry": 0.16, "Vzz_axis": "at 14° to its shortest bond (to Pu)"}, "Se2": {"Vzz_1e21_V_per_m2": -5.4, "asymmetry": 0.61, "Vzz_axis": "along b"}, "Se3": {"Vzz_1e21_V_per_m2": 2.94, "asymmetry": 0.95, "Vzz_axis": "at 54° to its shortest bond (to Pu)"}}}, "structure": {"cell": {"a": 8.043, "b": 4.231, "c": 10.628, "beta": 94.02}, "sites": [["Tl", "2e", 0.0702, 0.25, 0.164], ["Tl", "2e", 0.7576, 0.25, 0.5058], ["Pu", "2e", 0.4182, 0.25, 0.8324], ["Se", "2e", 0.1231, 0.25, 0.6869], ["Se", "2e", 0.4479, 0.25, 0.3052], ["Se", "2e", 0.7019, 0.25, 0.0131]], "relaxed_in": "r²SCAN+rVV10", "starting_structure": "a calculated one from the Open Quantum Materials Database"}, "ground_state": {"method": "r²SCAN+rVV10", "program": "dft", "energy_above_hull_meV_per_atom": 23, "magnetic_order": "antiferromagnetic"}, "notes_on_the_results": {"notes": ["In 10²¹ V/m², Vzz comes out as −14.1 (asymmetry 0.68) at Pu. That isn't given as a value, since the f shell may be partly filled, and this calculation can't be relied on for which of its orbitals are filled.", "By Löwdin's projections, Se1's p orbital along the axis of Vzz holds 1.51 electrons, and the two across it 1.46 each on average; Se2's p orbital along the axis of Vzz holds 1.51 electrons, and the two across it 1.46 each on average; Se3's p orbital along the axis of Vzz holds 1.45 electrons, and the two across it 1.48 each on average. These counts move charge from anions to cations, so they compare only between sites with like neighbours, and to about 0.03 electron. In our tests an imbalance of under 0.2 electron followed the gradient poorly.", "Where the asymmetry is near 1, Vzz's sign and axis say little.", "The remaining notes are on the crystal's structure and ground state.", "Another structure of this formula, one from Alexandria in space group C2/m, lies 7 meV per atom below the crystal.", "The ground state's moments on plutonium are the spins alone, without the orbital moments that spin–orbit coupling brings. The real moments on plutonium, and their order, may be quite different, or they may vanish.", "In its magnetic order, a distortion strains the crystal by up to 0.4% and shifts atoms by up to 0.01 Å, which is averaged out in the structure that is given.", "The ground state's band edges weren't searched for again with spin–orbit coupling, so its gap with that may be too wide."]}, "run_times": {"this_property": ["r²SCAN+rVV10 single point with electric field gradients (24 atoms, 60 k-points, spin-polarised): 20 min on 16 vCPUs (AMD EPYC).", "r²SCAN+rVV10 single point (24 atoms, 60 k-points, spin-polarised): 56 min on 16 vCPUs (Intel Xeon).", "Together these used 20 vCPU-hours."]}}